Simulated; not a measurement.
{"series": "Core levels after adsorption of MoO2Cl2 on amorphous HfO₂", "what_changes": "how the surface is ended", "about": "These values are gathered from the members' own records, and the series may have further members that aren't given here. A pair of members is compared in the methods that have both. The methods disagree on it if two put it in opposite orders, each by more than any stated margin, and it's otherwise too close to tell if one is within that margin. Signs are counted likewise. A percentage is null where the mean size is within the margin. Agreement between methods doesn't show that they're right.", "quantities": [{"quantity": "O 1s binding energy from the clean face's vacuum level, in eV", "methods_and_checks": ["Plane-wave PAW DFT in VASP 6.6.1, as the difference of total energies with and without a core hole, corrected on a surface for the hole's periodic images. Each functional takes the same structure, which r²SCAN+rVV10 in our DFT code relaxed, mostly from a learned potential's proposal. Each element's binding energies are tied to one measured line, so the functionals' agreement on their size shows little, and it's their changes between members that test them. The runs have a frozen core, and on our test molecules r²SCAN's 2p shifts of Al, Si, P and S were on average 6 to 7% larger than all-electron PySCF's, by up to 0.6 eV, and some metals' were off by as large a share or more. A small shift whose initial- and final-state parts nearly cancel can be off by a larger one. A member with unlike atoms of an element gives the sort that its note names. Unless the quantity names an element, that atom can be of another element from one member to the next, as the one that binds comes first. Outside metals each face has its own zero, its vacuum level, so a change of binding energy between faces includes that of their potentials, and spectra wouldn't show it as it stands. Members can differ in their site and coverage, and their own records have the known errors."], "members": [{"member": "amorphous HfO₂ with 6.7 F per nm²", "note": "1s of O in MoO2Cl2, bonded to Mo, and to Hf of the surface; its own record has a doubt; its sort is unchecked against measurements. Its energy was slow to settle, probably as electrons drifted into a level that the hole pulls down, so every functional's value may include some or all of that transfer. Its values, but for PBEsol's, are from a second start, which stops sooner, with less transfer of electrons, and where a transfer is real the first may be the better.", "HSE06": 538.29, "PBEsol": 538.12}, {"member": "amorphous HfO₂ with 6.7 OH per nm²", "note": "1s of O in MoO2Cl2, bonded to Mo, and to Hf of the surface; its sort is unchecked against measurements", "r²SCAN": 535.55, "HSE06": 535.61, "PBEsol": 535.59}]}, {"quantity": "shift from free MoO2Cl2's O bonded to Mo, in eV", "methods_and_checks": ["Plane-wave PAW DFT in VASP 6.6.1, as the difference of total energies with and without a core hole, corrected on a surface for the hole's periodic images. Each functional takes the same structure, which r²SCAN+rVV10 in our DFT code relaxed, mostly from a learned potential's proposal. Each element's binding energies are tied to one measured line, so the functionals' agreement on their size shows little, and it's their changes between members that test them. The runs have a frozen core, and on our test molecules r²SCAN's 2p shifts of Al, Si, P and S were on average 6 to 7% larger than all-electron PySCF's, by up to 0.6 eV, and some metals' were off by as large a share or more. A small shift whose initial- and final-state parts nearly cancel can be off by a larger one. A member with unlike atoms of an element gives the sort that its note names. Unless the quantity names an element, that atom can be of another element from one member to the next, as the one that binds comes first. Outside metals each face has its own zero, its vacuum level, so a change of binding energy between faces includes that of their potentials, and spectra wouldn't show it as it stands. Members can differ in their site and coverage, and their own records have the known errors."], "members": [{"member": "amorphous HfO₂ with 6.7 F per nm²", "note": "1s of O in MoO2Cl2, bonded to Mo, and to Hf of the surface; counted from free MoO2Cl2's O bonded to Mo; its own record has a doubt; its sort is unchecked against measurements. Its energy was slow to settle, probably as electrons drifted into a level that the hole pulls down, so every functional's value may include some or all of that transfer. Its values, but for PBEsol's, are from a second start, which stops sooner, with less transfer of electrons, and where a transfer is real the first may be the better.", "HSE06": -0.16, "PBEsol": -0.34}, {"member": "amorphous HfO₂ with 6.7 OH per nm²", "note": "1s of O in MoO2Cl2, bonded to Mo, and to Hf of the surface; counted from free MoO2Cl2's O bonded to Mo; its sort is unchecked against measurements", "r²SCAN": -2.85, "HSE06": -2.84, "PBEsol": -2.87}]}, {"quantity": "Cl 2p3/2 binding energy from the clean face's vacuum level, in eV", "methods_and_checks": ["Plane-wave PAW DFT in VASP 6.6.1, as the difference of total energies with and without a core hole, corrected on a surface for the hole's periodic images. Each functional takes the same structure, which r²SCAN+rVV10 in our DFT code relaxed, mostly from a learned potential's proposal. Each element's binding energies are tied to one measured line, so the functionals' agreement on their size shows little, and it's their changes between members that test them. The runs have a frozen core, and on our test molecules r²SCAN's 2p shifts of Al, Si, P and S were on average 6 to 7% larger than all-electron PySCF's, by up to 0.6 eV, and some metals' were off by as large a share or more. A small shift whose initial- and final-state parts nearly cancel can be off by a larger one. A member with unlike atoms of an element gives the sort that its note names. Unless the quantity names an element, that atom can be of another element from one member to the next, as the one that binds comes first. Outside metals each face has its own zero, its vacuum level, so a change of binding energy between faces includes that of their potentials, and spectra wouldn't show it as it stands. Members can differ in their site and coverage, and their own records have the known errors."], "members": [{"member": "amorphous HfO₂ with 6.7 F per nm²", "note": "2p3/2 of Cl in MoO2Cl2, bonded to Mo; its own record has a doubt; its sort is unchecked against measurements. Its energy was slow to settle, probably as electrons drifted into a level that the hole pulls down, so every functional's value may include some or all of that transfer. Its values, but for PBEsol's, are from a second start, which stops sooner, with less transfer of electrons, and where a transfer is real the first may be the better.", "HSE06": 206.14, "PBEsol": 205.89}, {"member": "amorphous HfO₂ with 6.7 OH per nm²", "note": "2p3/2 of Cl in MoO2Cl2, bonded to Mo; the mean of 1 at 203.14 and 1 at 203.60 in r²SCAN; its sort is unchecked against measurements", "r²SCAN": 203.37, "HSE06": 203.46, "PBEsol": 203.38}]}, {"quantity": "shift from free MoO2Cl2's Cl bonded to Mo, in eV", "methods_and_checks": ["Plane-wave PAW DFT in VASP 6.6.1, as the difference of total energies with and without a core hole, corrected on a surface for the hole's periodic images. Each functional takes the same structure, which r²SCAN+rVV10 in our DFT code relaxed, mostly from a learned potential's proposal. Each element's binding energies are tied to one measured line, so the functionals' agreement on their size shows little, and it's their changes between members that test them. The runs have a frozen core, and on our test molecules r²SCAN's 2p shifts of Al, Si, P and S were on average 6 to 7% larger than all-electron PySCF's, by up to 0.6 eV, and some metals' were off by as large a share or more. A small shift whose initial- and final-state parts nearly cancel can be off by a larger one. A member with unlike atoms of an element gives the sort that its note names. Unless the quantity names an element, that atom can be of another element from one member to the next, as the one that binds comes first. Outside metals each face has its own zero, its vacuum level, so a change of binding energy between faces includes that of their potentials, and spectra wouldn't show it as it stands. Members can differ in their site and coverage, and their own records have the known errors."], "members": [{"member": "amorphous HfO₂ with 6.7 F per nm²", "note": "2p3/2 of Cl in MoO2Cl2, bonded to Mo; counted from free MoO2Cl2's Cl bonded to Mo; its own record has a doubt; its sort is unchecked against measurements. Its energy was slow to settle, probably as electrons drifted into a level that the hole pulls down, so every functional's value may include some or all of that transfer. Its values, but for PBEsol's, are from a second start, which stops sooner, with less transfer of electrons, and where a transfer is real the first may be the better.", "HSE06": -0.44, "PBEsol": -0.68}, {"member": "amorphous HfO₂ with 6.7 OH per nm²", "note": "2p3/2 of Cl in MoO2Cl2, bonded to Mo; the mean of 1 at -3.40 and 1 at -2.95 in r²SCAN; counted from free MoO2Cl2's Cl bonded to Mo; its sort is unchecked against measurements", "r²SCAN": -3.17, "HSE06": -3.13, "PBEsol": -3.19}]}, {"quantity": "shift from the substrate's own line, of a surface atom that the species has changed, in eV", "methods_and_checks": ["Plane-wave PAW DFT in VASP 6.6.1, as the difference of total energies with and without a core hole, corrected on a surface for the hole's periodic images. Each functional takes the same structure, which r²SCAN+rVV10 in our DFT code relaxed, mostly from a learned potential's proposal. Each element's binding energies are tied to one measured line, so the functionals' agreement on their size shows little, and it's their changes between members that test them. The runs have a frozen core, and on our test molecules r²SCAN's 2p shifts of Al, Si, P and S were on average 6 to 7% larger than all-electron PySCF's, by up to 0.6 eV, and some metals' were off by as large a share or more. A small shift whose initial- and final-state parts nearly cancel can be off by a larger one. A member with unlike atoms of an element gives the sort that its note names. Unless the quantity names an element, that atom can be of another element from one member to the next, as the one that binds comes first. Outside metals each face has its own zero, its vacuum level, so a change of binding energy between faces includes that of their potentials, and spectra wouldn't show it as it stands. Members can differ in their site and coverage, and their own records have the known errors."], "members": [{"member": "amorphous HfO₂ with 6.7 F per nm²", "note": "4f7/2 of surface Hf bonded to 3 O and 3 F, and to O of the species; its sort is unchecked against measurements", "r²SCAN": 0.72, "HSE06": 0.76, "PBEsol": 0.66}, {"member": "amorphous HfO₂ with 6.7 OH per nm²", "note": "4f7/2 of surface Hf bonded to 6 O, and to O of the species; its sort is unchecked against measurements", "r²SCAN": 0.58, "HSE06": 0.61, "PBEsol": 0.52}], "agreement": {"margin": 0.1, "all methods": {"on_each_member's_sign": {"agree": 2, "disagree": 0}, "on_each_pair's_order": {"agree": 1, "disagree": 0}}, "HSE06 against r²SCAN": {"on_each_member's_sign": {"agree": 2, "disagree": 0}, "on_each_pair's_order": {"agree": 1, "disagree": 0}, "mean_difference": 0.035, "mean_absolute_difference_as_percent_of_the_mean_size": 5.4, "mean_absolute_difference_in_changes_between_members_as_percent_of_their_mean_size": 7.1}, "PBEsol against r²SCAN": {"on_each_member's_sign": {"agree": 2, "disagree": 0}, "on_each_pair's_order": {"agree": 1, "disagree": 0}, "mean_difference": -0.06, "mean_absolute_difference_as_percent_of_the_mean_size": 9.2, "mean_absolute_difference_in_changes_between_members_as_percent_of_their_mean_size": 0.0}}}]}